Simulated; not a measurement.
{"material": "amorphous SiO₂/largely crystalline HfO₂ with an oxide layer of 50% Yb and 50% Zr, at 3.6×10¹⁴ cations/cm²", "family": "thinner and thicker dipole layers between amorphous silica and largely crystalline hafnia", "design": {"dopant": "Zr", "codopant": "Yb", "share": 50, "cations": 4}, "added_cations_1e14_per_cm2": {"Yb": 1.81, "Zr": 1.81}, "method": "Learned potentials made this structure. NEP89 quenched the two films, and PET-MAD relaxed them, and then, with every mass set to 25 u, melted the middle of the stack at 5000 K, held it at 3200 K for 4.5 ps, cooled it to 1400 K in 9 ps and then to 100 K, and relaxed it. r²SCAN in VASP at 420 eV (PAW, Γ point, dipole correction) then relaxed it for up to 12 steps, towards 0.12 eV/Å. Atoms tagged 0 stayed where the potentials put them, and those tagged 2 moved as one body. A threshold shift is the vacuum step of a blank, which is the same stack with a layer of HfO₂, less this stack's. The learned potential is poor for open 4f shells, so it melted Lu in place of Yb, and only the DFT relaxation tells the two apart. There Yb is trivalent, with its 4f electrons held in the core, so their levels are left out of the gap. Our DFT code has no PAW file of Eu, Gd or Yb with 4f in the core, so VASP calculated these cells. The undoped ones are our DFT code's. The blank's layer has as many cations as this one. What HSE06 adds to the blank is taken from a blank with eight. No cell was tested for whether bonds still join the silica to the hafnia.", "check_against_measurements": "At this dose the method failed its check. With La, Al and Y, mean shifts from the blank were 0.165 V off, where predicting no shift gives 0.166, though the three came out in the measured order. From the stack with no layer, which wasn't the check's zero, they were 0.05 V off. The measured values were interpolated or scaled from other doses, and the other elements and quantities are unchecked at this one. No measured shift was compared for Yb. No measured shift was compared for Zr.", "limits": "There is no silicon channel, gate metal or fixed charge, and the layer was put at the interface by hand. The potentials have no explicit long-range electrostatics. PET-MAD's energies favour large dipoles more than r²SCAN's do, so it probably exaggerates differences between layers. The slab's free faces can set its gap. The melt's height is fixed by an assumed volume for each oxide, which the added thickness mostly repeats.", "note": "This is one small glass. Its step scatters from glass to glass by 0.6 to 1.2 V, depending on the layer, so only the mean of many is a prediction. A state's shares are of its weight inside VASP's PAW spheres, and another division would give other shares.", "zero_of_the_shifts": "The blank only adds HfO₂ to HfO₂, which should shift nothing, yet its vacuum step lies 0.21 ± 0.05 V from that of the stack with no layer, for an unknown cause. So the zero of these shifts is unsure by about that much, and those from the blank were mostly more negative than the measured ones. This layer's mean shift is negative from the blank and positive from the stack with no layer, so the calculation doesn't show which way it moves a threshold.", "threshold_shift_of_all_cells_V": {"mean": -0.121, "standard_error": 0.069, "cells": 128, "mean_from_the_stack_with_no_layer": 0.092}, "r2SCAN": {"vacuum_step_hafnia_less_silica_eV": -0.668, "slab_gap_eV": 4.296, "highest_filled_state_shares": {"O": 0.92, "Si": 0.0, "Hf": 0.08, "Zr": 0.0, "Yb": 0.01}, "lowest_empty_state_shares": {"O": 0.13, "Si": 0.01, "Hf": 0.48, "Zr": 0.39, "Yb": 0.0}, "threshold_shift_V": -0.414, "largest_force_left_eV_per_angstrom": 0.107, "dopants": {"Yb": {"effective_coordination_number": 3.81, "oxygen_bond_angstrom": 2.14, "share_of_its_oxygens_on_Si": 0.88, "share_of_its_oxygens_on_Hf": 0.38}, "Zr": {"effective_coordination_number": 4.91, "oxygen_bond_angstrom": 2.066, "share_of_its_oxygens_on_Si": 0.4, "share_of_its_oxygens_on_Hf": 0.7}}, "Si_O_Si_bridges": 40, "oxygens_on_one_Si": 15, "O_O_bonds": 0}, "structure_from_the_learned_potentials": {"cell_angstrom": [10.5, 10.5, 28.0], "elements": "O O Si Si Si Si O Si O O O Si O O O O O O O O Si Si Si Si O O O O O O O Si O O O O O O Si O Si O O O Si Si Si Si O O Si Si Si O O O Si O O O O O O Si Si Si O O O O O O Hf O O O Hf O Hf O O Hf Hf O Hf O O O O Hf O Hf Hf O O O O O O O O O O O O O O O O Hf O O Hf Hf O Hf O O O O Hf Hf Hf O Hf Hf Hf Hf O O O O O O Hf O O O O Hf Hf O O Hf O Zr O Yb O O Zr O O Yb O", "tags": "01000011111001110101001001000010001001101101101111101111101100010011000011211122222122212221112211222121211111121222211212121221121122211211212111111111111", "positions_angstrom": [[1.488, 1.186, 7.001], [3.458, 1.347, 10.016], [5.208, 3.607, 6.345], [2.001, 6.512, 8.566], [0.108, 1.765, 7.696], [2.524, 10.424, 6.775], [2.99, 3.989, 10.39], [8.346, 10.183, 14.84], [3.59, 2.412, 12.391], [6.999, 7.495, 13.108], [4.343, 0.394, 13.96], [10.142, 4.735, 7.996], [2.964, 9.984, 8.294], [0.04, 3.566, 14.067], [5.282, 9.685, 9.977], [0.601, 0.619, 17.058], [0.076, 7.246, 5.202], [1.39, 5.894, 13.777], [6.92, 10.474, 6.214], [9.455, 8.305, 12.708], [5.449, 0.636, 6.548], [6.545, 5.991, 6.487], [2.656, 6.823, 13.352], [3.738, 6.014, 6.21], [5.057, 3.62, 7.962], [6.686, 3.556, 9.711], [7.717, 6.801, 5.731], [5.443, 2.107, 5.868], [2.614, 6.814, 5.378], [1.752, 9.341, 5.843], [2.508, 6.687, 10.093], [5.653, 4.68, 9.025], [9.348, 0.839, 7.186], [1.266, 7.563, 7.57], [7.553, 8.97, 10.938], [9.539, 5.99, 7.175], [3.376, 6.123, 7.795], [7.834, 8.806, 18.177], [9.063, 4.526, 10.997], [9.103, 8.836, 6.316], [3.836, 1.932, 13.94], [0.093, 1.571, 9.277], [10.342, 3.314, 7.215], [10.358, 0.327, 11.717], [7.225, 2.413, 10.748], [9.23, 7.217, 6.131], [2.814, 2.494, 11.009], [7.913, 8.677, 12.478], [4.967, 5.474, 10.255], [9.268, 4.647, 9.384], [10.403, 1.653, 10.882], [4.172, 0.146, 9.173], [3.409, 5.504, 10.764], [7.713, 4.994, 11.666], [10.31, 5.01, 11.898], [9.276, 5.834, 14.346], [10.487, 5.108, 13.546], [7.96, 9.428, 8.411], [1.234, 2.452, 11.323], [7.328, 0.958, 10.058], [6.523, 4.466, 5.919], [3.907, 4.44, 5.782], [3.986, 0.092, 6.028], [6.974, 9.883, 9.756], [1.427, 7.761, 5.953], [8.323, 10.082, 6.984], [7.385, 3.384, 17.062], [3.581, 5.798, 12.34], [5.176, 6.732, 6.02], [1.083, 5.178, 8.606], [6.45, 5.825, 8.137], [5.37, 0.556, 8.167], [0.809, 6.696, 18.554], [6.485, 5.155, 14.693], [7.558, 4.281, 20.976], [2.4, 1.966, 14.728], [7.329, 6.916, 18.704], [9.209, 3.182, 18.977], [7.559, 8.062, 22.355], [0.563, 6.815, 20.774], [4.059, 4.287, 20.986], [5.809, 5.398, 21.259], [4.057, 8.065, 22.361], [10.428, 3.018, 16.811], [5.809, 0.153, 21.268], [0.559, 4.286, 20.985], [9.308, 1.516, 22.748], [5.892, 5.624, 19.21], [2.308, 1.521, 22.755], [4.058, 2.817, 22.379], [5.809, 1.518, 22.745], [0.512, 2.049, 15.197], [7.256, 2.198, 18.797], [2.222, 2.86, 18.644], [2.309, 9.213, 22.792], [2.308, 3.965, 22.798], [2.018, 9.428, 15.312], [9.27, 0.541, 19.027], [9.305, 3.961, 22.797], [0.561, 9.54, 20.975], [4.051, 1.568, 20.792], [7.802, 6.122, 16.921], [2.307, 6.771, 22.739], [3.716, 7.193, 14.495], [7.557, 1.563, 20.79], [0.283, 5.66, 17.04], [4.672, 2.219, 16.862], [5.616, 3.036, 19.236], [4.862, 3.146, 14.364], [9.171, 4.559, 17.424], [9.246, 5.89, 19.098], [4.046, 6.816, 20.775], [2.115, 9.595, 17.348], [0.56, 8.063, 22.36], [5.811, 9.209, 22.787], [2.309, 0.159, 21.273], [7.559, 9.536, 20.969], [5.957, 8.59, 15.538], [5.493, 7.922, 18.293], [4.057, 9.54, 20.976], [4.041, 9.144, 14.872], [0.558, 2.816, 22.38], [3.964, 1.938, 18.668], [9.31, 6.766, 22.727], [0.447, 2.019, 18.638], [9.308, 5.397, 21.259], [2.308, 5.403, 21.264], [4.085, 6.38, 18.504], [2.612, 7.719, 17.932], [5.812, 3.963, 22.798], [7.588, 10.032, 13.431], [2.469, 0.287, 19.018], [5.807, 6.769, 22.726], [0.56, 1.568, 20.793], [7.558, 2.814, 22.376], [2.335, 5.547, 19.198], [0.282, 8.596, 17.964], [9.307, 9.206, 22.785], [2.179, 8.214, 12.693], [6.04, 9.572, 17.299], [9.31, 0.153, 21.268], [4.426, 5.217, 16.979], [7.557, 6.81, 20.772], [5.562, 3.867, 16.17], [6.486, 2.57, 12.129], [7.652, 6.831, 14.886], [8.86, 8.74, 15.467], [0.553, 9.438, 13.202], [5.962, 0.489, 18.867], [4.082, 9.897, 16.82], [9.36, 9.83, 17.412], [7.672, 0.297, 16.24], [9.777, 0.51, 14.598], [5.944, 4.514, 12.751], [8.995, 2.728, 11.044]]}, "structure_after_r2SCAN": {"cell_angstrom": [10.5, 10.5, 28.0], "elements": "O O Si Si Si Si O Si O O O Si O O O O O O O O Si Si Si Si O O O O O O O Si O O O O O O Si O Si O O O Si Si Si Si O O Si Si Si O O O Si O O O O O O Si Si Si O O O O O O Hf O O O Hf O Hf O O Hf Hf O Hf O O O O Hf O Hf Hf O O O O O O O O O O O O O O O O Hf O O Hf Hf O Hf O O O O Hf Hf Hf O Hf Hf Hf Hf O O O O O O Hf O O O O Hf Hf O O Hf O Zr O Yb O O Zr O O Yb O", "tags": "01000011111001110101001001000010001001101101101111101111101100010011000011211122222122212221112211222121211111121222211212121221121122211211212111111111111", "positions_angstrom": [[1.488, 1.186, 7.001], [3.461, 1.36, 9.994], [5.208, 3.607, 6.345], [2.001, 6.512, 8.566], [0.108, 1.765, 7.696], [2.524, 10.424, 6.775], [2.956, 4.003, 10.341], [8.382, 10.202, 14.749], [3.67, 2.488, 12.327], [6.999, 7.489, 13.048], [4.404, 0.413, 13.846], [10.142, 4.735, 7.996], [2.964, 9.984, 8.294], [0.061, 3.516, 13.988], [5.279, 9.693, 9.982], [0.713, 0.638, 16.934], [0.076, 7.246, 5.202], [1.443, 5.829, 13.804], [6.92, 10.474, 6.214], [9.47, 8.261, 12.621], [5.449, 0.636, 6.548], [6.545, 5.991, 6.487], [2.665, 6.794, 13.332], [3.738, 6.014, 6.21], [5.057, 3.62, 7.962], [6.693, 3.554, 9.706], [7.717, 6.801, 5.731], [5.443, 2.107, 5.868], [2.614, 6.814, 5.378], [1.752, 9.341, 5.843], [2.52, 6.698, 10.084], [5.653, 4.68, 9.025], [9.348, 0.839, 7.186], [1.266, 7.563, 7.57], [7.558, 8.948, 10.887], [9.539, 5.99, 7.175], [3.376, 6.123, 7.795], [7.94, 8.815, 18.031], [9.094, 4.525, 10.99], [9.103, 8.836, 6.316], [3.907, 1.955, 13.865], [0.114, 1.58, 9.275], [10.342, 3.314, 7.215], [10.353, 0.301, 11.691], [7.256, 2.411, 10.736], [9.23, 7.217, 6.131], [2.828, 2.512, 10.98], [7.931, 8.658, 12.418], [4.963, 5.456, 10.257], [9.27, 4.644, 9.377], [10.417, 1.643, 10.88], [4.172, 0.146, 9.173], [3.401, 5.502, 10.752], [7.742, 4.985, 11.656], [10.357, 5.011, 11.867], [9.324, 5.805, 14.309], [10.534, 5.072, 13.521], [7.96, 9.428, 8.411], [1.262, 2.413, 11.34], [7.34, 0.962, 10.032], [6.523, 4.466, 5.919], [3.907, 4.44, 5.782], [3.986, 0.092, 6.028], [6.972, 9.888, 9.74], [1.427, 7.761, 5.953], [8.323, 10.082, 6.984], [7.503, 3.393, 16.938], [3.579, 5.766, 12.328], [5.176, 6.732, 6.02], [1.083, 5.178, 8.606], [6.45, 5.825, 8.137], [5.37, 0.556, 8.167], [0.922, 6.714, 18.407], [6.538, 5.148, 14.621], [7.676, 4.308, 20.814], [2.462, 1.983, 14.628], [7.43, 6.941, 18.576], [9.315, 3.204, 18.853], [7.677, 8.089, 22.193], [0.681, 6.842, 20.611], [4.176, 4.314, 20.823], [5.927, 5.425, 21.097], [4.175, 8.092, 22.198], [10.523, 3.029, 16.706], [5.927, 0.181, 21.105], [0.677, 4.313, 20.823], [9.426, 1.543, 22.585], [6.0, 5.65, 19.063], [2.426, 1.548, 22.593], [4.176, 2.844, 22.217], [5.927, 1.545, 22.583], [0.585, 2.03, 15.124], [7.375, 2.207, 18.653], [2.322, 2.861, 18.499], [2.427, 9.24, 22.63], [2.426, 3.993, 22.636], [2.108, 9.457, 15.198], [9.386, 0.561, 18.888], [9.423, 3.988, 22.635], [0.679, 9.567, 20.813], [4.169, 1.595, 20.63], [7.887, 6.121, 16.817], [2.425, 6.798, 22.576], [3.752, 7.244, 14.42], [7.675, 1.59, 20.628], [0.383, 5.672, 16.91], [4.794, 2.199, 16.75], [5.738, 3.045, 19.07], [4.932, 3.155, 14.313], [9.278, 4.578, 17.305], [9.356, 5.907, 18.957], [4.164, 6.843, 20.612], [2.212, 9.608, 17.232], [0.678, 8.09, 22.198], [5.929, 9.236, 22.625], [2.427, 0.186, 21.11], [7.677, 9.563, 20.806], [6.047, 8.625, 15.442], [5.602, 7.934, 18.17], [4.175, 9.568, 20.813], [4.142, 9.177, 14.784], [0.676, 2.843, 22.217], [4.066, 1.954, 18.546], [9.428, 6.793, 22.565], [0.546, 2.046, 18.512], [9.426, 5.424, 21.097], [2.426, 5.43, 21.102], [4.19, 6.404, 18.372], [2.714, 7.737, 17.798], [5.93, 3.99, 22.636], [7.634, 10.04, 13.338], [2.59, 0.294, 18.881], [5.925, 6.796, 22.563], [0.678, 1.595, 20.63], [7.676, 2.841, 22.213], [2.448, 5.574, 19.05], [0.388, 8.601, 17.809], [9.425, 9.234, 22.623], [2.116, 8.118, 12.605], [6.124, 9.588, 17.213], [9.428, 0.18, 21.106], [4.524, 5.232, 16.859], [7.675, 6.837, 20.609], [5.663, 3.868, 16.1], [6.536, 2.558, 12.125], [7.69, 6.818, 14.815], [8.934, 8.755, 15.344], [0.561, 9.394, 13.163], [6.058, 0.493, 18.765], [4.173, 9.897, 16.705], [9.47, 9.844, 17.271], [7.717, 0.311, 16.152], [9.823, 0.522, 14.539], [5.953, 4.498, 12.709], [9.023, 2.724, 11.024]]}, "run_times": ["melt and quench of 2 cells with the learned potential PET-MAD, 64 runs (155 atoms): 2,494 to 3,785 s each on 4 vCPUs (AMD EPYC, Intel Xeon).", "r²SCAN relaxation in VASP, 128 runs (155 atoms): 905 to 5,719 s each on 16 vCPUs (AMD EPYC, Intel Xeon).", "HSE06 single point in VASP, 4 runs (155 atoms): 1,157 to 1,692 s each on 16 vCPUs (AMD EPYC, Intel Xeon)."]}